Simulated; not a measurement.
{"property": "core-level binding energies and their shifts (XPS)", "surface": "α-cristobalite SiO₂(101) with 4.9 single silanols per nm²", "species": "MeCHO (acetaldehyde), after a reaction on the surface. It has become C2H5O2 (with OH from the slab, bonded to the surface's Si). Within the slab 1 Si–O bond opened.", "structure_from": "r²SCAN+rVV10 in our DFT code relaxed it, after a search with a learned potential. That search was for the whole adsorbate and met this product on the way, so other products may lie lower, and the barrier to it wasn't calculated. In that functional it lies at -0.92 eV from the clean slab and the free adsorbate.", "series": ["Core levels of the products of the adsorption of aldehydes and ketones on α-cristobalite SiO₂(101) with 4.9 single silanols per nm², changing the groups on the carbonyl", "Core levels of the products of the adsorption of MeCHO on hydroxylated crystalline oxides, changing the oxide", "Core levels of the products of the adsorption of MeCHO on the metals, nitrides and oxides that meet in selective deposition, changing the surface"], "slab": "The slab was cut from the bulk crystal, with two sheets of tetrahedra. Its lowest layers are held at the bulk's places, and their cut bonds are capped with H. Its top was annealed with the learned potential PET-MAD-S 1.6, and r²SCAN+rVV10 then chose among several forms. Here its cell has 65 O, 32 Si, 20 H and 2 C in all, on 1.63 nm², which makes 0.61 of the added species per nm².", "definition": "A binding energy is the energy that takes one electron out of that atom's core shell, with the other electrons relaxed and the nuclei held, as in the main line of an X-ray photoelectron spectrum (XPS). It counts from the clean face's vacuum level, with the substrate's own lines held where they are on the clean face, as spectra are aligned in practice. A measured spectrum counts from the sample's Fermi level, and so lies several eV lower, so it's the distances between the lines here, the substrate's included, that compare with one. A shift is this line less the other, so that a positive one is a higher binding energy. Its initial-state part is the change in the depth of the shell's Kohn–Sham level without a hole, and its final-state part is the rest, which is negative where the hole is better screened. Satellites, multiplets and vibrations are left out.", "method": "Plane-wave PAW DFT in VASP 6.6.1, in r²SCAN, HSE06 and PBEsol, all on that one structure, with a cutoff of 450 eV, real-space projectors, Gaussian smearing of 0.05 eV, the Γ point, and the Coulomb kernel cut off across the vacuum. The PAW files are O, Si_GW, H and C. Each energy is the difference of two self-consistent total energies, with and without the hole (ΔSCF). The hole is spherical and has no spin, and the rest of the core is frozen. The runs have no spin. The electron leaves the slab. Our own classical correction turns the thin slab, with a hole in every cell, into a thick solid with one hole. It treats the hole as a charge in a layered dielectric (after Komsa and Pasquarello, Phys. Rev. Lett. 110, 095505, 2013), whose permittivity is the slab's own answer to a field in r²SCAN. With a hole the bands' fillings are held, with few or no empty bands, so VASP's warnings of too few bands and of their order are expected. The energy is minimised until a step gains under 3 meV, or for at most 16 steps (twice, if those still gain over 30), in PBEsol from the ground state's orbitals, and then in each other functional from the last one's. That aims at the state which grows out of the ground state, though where the hole pulls an empty level down, electrons can drift into it. Charges are Bader's, from critic2, and count the hole's own. They're only a rough guide to a shift, since a hole makes its atom's basin swell, and the border between two atoms of one element moves easily. So a species' gain of Bader electrons overstates what the hole draws from the slab, most of all where its atom is bonded to the surface. A bond here is a distance within about 0.4 Å of the sum of two covalent radii.", "scale": "The calculation gives only differences, so each functional is made to match one measured line of each element, which no shift depends on: O 1s at 539.9 eV in H2O gas (as given by Ozaki et al., 2016); C 1s at 290.84 eV in CH4 gas (as given by Wang and Chong, 2025); Si 2p3/2 at 107.1 eV in SiH4 gas (our estimate from the 107.3 eV that Ozaki et al., 2016 give for Si 2p, which we take for the doublet's centre).", "known_errors": "Our lab check was on OH, water and small molecules on oxides, half of them on TiO₂. r²SCAN missed 14 measured shifts between two lines of one element in one sample by 0.30 eV on average, or 11% of their mean size (HSE06 by 0.31 eV and PBEsol by 0.29 eV), and by 1.1 at most, and had the right sign in 14 of the 14 of 0.2 eV or more. It missed 4 distances between lines of unlike elements by 0.34 eV on average, or 0.16% (HSE06 by 0.26 eV and PBEsol by 0.53 eV), and by 0.5 at most. That met our own marks. It had no case like this one, with such a species on this sort of substrate, so these values' errors may be larger. On the molecules by which we chose the PAW files, r²SCAN's shifts differed on average from those of all-electron PySCF, whose whole core relaxes, by 0.03 eV for O (2%; 8 molecules; 0.05 eV in the final-state part alone), 0.05 eV for C (1%; 10 molecules; 0.03 eV in the final-state part alone) and 0.18 eV for Si (7%; 6 molecules; 0.11 eV in the final-state part alone). In tests on a few insulators and semiconductors, a line moved by 0.03 eV on average and 0.16 at most with the holes twice as far apart, at the same coverage (21 holes, in PBEsol); by 0.03 eV on average and 0.10 at most with a thicker slab (9 holes, in PBEsol); by 0.01 eV on average and 0.08 at most with a finer k-mesh (15 holes, in PBEsol); by 0.03 eV on average and 0.13 at most with a cutoff of 600 eV and exact projectors (9 holes, in r²SCAN). Between our thin slabs of one compound, the distance of the substrate's own lines from each other varies by up to about 0.4 eV (0.7 in SrTiO₃). No shift of a surface species from a free molecule was checked against measurements, and such a one also has the error of the face's vacuum level. The lines are for this coverage, and include the field of the species in the other cells. In three PBEsol tests outside metals, a quarter of the coverage moved a line by 0.14 to 0.37 eV, or 14 to 27% of the species' change to the vacuum level. A line also depends on its structure: bonds 0.02 Å shorter moved one molecule's Hf 4f by 0.22 eV.", "substrate": {"about": "Its own lines are of a hole on one atom near the clean slab's middle, which is only 4 Å under its outermost atoms, moved by their initial-state shifts to the mean of that element's atoms there.", "binding_energy_eV": {"Si 2p3/2": {"r²SCAN": 108.64, "HSE06": 108.69, "PBEsol": 108.4}, "O 1s": {"r²SCAN": 537.97, "HSE06": 537.95, "PBEsol": 537.94}}, "electronic_permittivity_in_the_slab's_middle_in_r²SCAN": 2.2, "change_of_the_vacuum_level_from_the_clean_face's_in_r²SCAN_eV": -0.16}, "lines": [{"line": "O 1s", "atom": "O1", "which_is": "O in C2H4O, bonded to C, and to Si of the surface", "atoms_like_it_with_itself": 1, "bond_lengths_ang": {"C": [1.42], "surface Si": [1.61]}, "height_over_the_clean_face's_outermost_heavy_atom_ang": -0.5, "binding_energy_eV": {"r²SCAN": 537.88, "HSE06": 537.86, "PBEsol": 537.91}, "shifts": [{"from": "the substrate's own line", "eV": {"r²SCAN": -0.1, "HSE06": -0.09, "PBEsol": -0.04}, "initial-state_part_in_r²SCAN_eV": -0.03, "final-state_part_in_r²SCAN_eV": -0.07}, {"from": "free MeCHO's O bonded to C", "eV": {"r²SCAN": -0.58, "HSE06": -0.6, "PBEsol": -0.66}, "initial-state_part_in_r²SCAN_eV": 0.62, "final-state_part_in_r²SCAN_eV": -1.2}], "in_r²SCAN": {"bader_charge_without_and_with_the_hole_e": [-1.42, -0.8], "species'_gain_of_bader_electrons_with_the_hole": 0.26, "correction_for_the_hole's_images_already_included_eV": 2.04}}, {"line": "C 1s", "atom": "C2", "which_is": "C in C2H4O, bonded to H, O and C, and to O of the surface", "atoms_like_it_with_itself": 1, "bond_lengths_ang": {"H": [1.1], "O": [1.42], "C": [1.51], "surface O": [1.41]}, "height_over_the_clean_face's_outermost_heavy_atom_ang": 0.9, "binding_energy_eV": {"r²SCAN": 293.89, "HSE06": 293.99, "PBEsol": 293.81}, "shifts": [{"from": "free MeCHO's C bonded to H, O and C", "eV": {"r²SCAN": -0.17, "HSE06": -0.17, "PBEsol": -0.21}, "initial-state_part_in_r²SCAN_eV": 1.09, "final-state_part_in_r²SCAN_eV": -1.26}], "in_r²SCAN": {"bader_charge_without_and_with_the_hole_e": [1.05, -0.03], "species'_gain_of_bader_electrons_with_the_hole": 0.63, "correction_for_the_hole's_images_already_included_eV": 2.14}}, {"line": "C 1s", "atom": "C3", "which_is": "C in C2H4O, bonded to 3 H and C", "atoms_like_it_with_itself": 1, "bond_lengths_ang": {"H": [1.09, 1.09, 1.09], "C": [1.51]}, "height_over_the_clean_face's_outermost_heavy_atom_ang": 1.7, "binding_energy_eV": {"r²SCAN": 290.6, "HSE06": 290.61, "PBEsol": 290.57}, "shifts": [{"from": "free MeCHO's C bonded to 3 H and C", "eV": {"r²SCAN": -0.88, "HSE06": -0.89, "PBEsol": -0.91}, "initial-state_part_in_r²SCAN_eV": -0.11, "final-state_part_in_r²SCAN_eV": -0.77}], "in_r²SCAN": {"bader_charge_without_and_with_the_hole_e": [0.01, -1.1], "species'_gain_of_bader_electrons_with_the_hole": 0.15, "correction_for_the_hole's_images_already_included_eV": 2.23}}, {"line": "Si 2p3/2", "atom": "Si4", "which_is": "surface Si bonded to 3 O, and to O of the species", "atoms_like_it_with_itself": 1, "bond_lengths_ang": {"O": [1.61, 1.62, 1.62], "species O": [1.61]}, "height_over_the_clean_face's_outermost_heavy_atom_ang": -1.9, "binding_energy_eV": {"r²SCAN": 108.48, "HSE06": 108.53, "PBEsol": 108.24}, "shifts": [{"from": "the substrate's own line", "eV": {"r²SCAN": -0.17, "HSE06": -0.16, "PBEsol": -0.16}, "initial-state_part_in_r²SCAN_eV": -0.12, "final-state_part_in_r²SCAN_eV": -0.05}], "in_r²SCAN": {"bader_charge_without_and_with_the_hole_e": [3.23, 3.5], "correction_for_the_hole's_images_already_included_eV": 1.93}}, {"line": "O 1s", "atom": "O5", "which_is": "surface O bonded to H, and to C of the species", "atoms_like_it_with_itself": 1, "bond_lengths_ang": {"H": [0.97], "species C": [1.41]}, "hydrogen_bonds": ["donated to O, 1.92 Å from the H", "accepted from O, 1.88 Å from the H"], "height_over_the_clean_face's_outermost_heavy_atom_ang": 1.2, "binding_energy_eV": {"r²SCAN": 538.55, "HSE06": 538.56, "PBEsol": 538.57}, "shifts": [{"from": "the substrate's own line", "eV": {"r²SCAN": 0.58, "HSE06": 0.61, "PBEsol": 0.62}, "initial-state_part_in_r²SCAN_eV": 0.18, "final-state_part_in_r²SCAN_eV": 0.4}], "in_r²SCAN": {"bader_charge_without_and_with_the_hole_e": [-1.23, -0.73], "correction_for_the_hole's_images_already_included_eV": 2.15}}], "agreement_of_the_functionals": {"shifts_whose_sign_they_agree_on": 5, "shifts_whose_sign_they_disagree_on": 0, "other_shifts_within_0.1_eV_of_zero_in_one_or_more": 1, "their_mean_span": "0.04 eV, or 11% of the shifts' mean size"}, "clean_face's_top_atoms'_binding_energies_in_r²SCAN_eV": ["O bonded to H and Si, 0.3 Å deep: 538.52", "Si bonded to 4 O, 1.4 Å deep: 108.74", "O bonded to 2 Si, 1.3 Å deep: 538.13", "Si bonded to 4 O, 1.8 Å deep: 108.64", "O bonded to 2 Si, 1.9 Å deep: 538.04", "Si bonded to 4 O, 2.3 Å deep: 108.73", "O bonded to 2 Si, 2.9 Å deep: 537.98", "Si bonded to 4 O, 2.9 Å deep: 108.63"], "structure": {"about": "In Å, with z along the outward normal. The atoms with lines are numbered, and the rest of the species and the slab's nearest atoms follow.", "cell_ang": [[12.857, 0.0, 0.0], [-2.052, 12.692, 0.0], [0.0, 0.0, 21.0]], "atoms": ["O1 0.00 0.00 0.00", "C2 0.40 -0.13 1.35", "C3 -0.82 -0.17 2.23", "Si4 0.01 -0.84 -1.37", "O5 1.16 1.00 1.69", "H -0.54 -0.25 3.28", "H -1.46 -1.01 1.96", "H -1.39 0.76 2.09", "H 1.01 -1.03 1.46", "H 2.06 0.85 1.36", "O -1.48 -1.31 -1.77", "O 0.64 0.16 -2.48", "O 0.87 -2.21 -1.29", "H 0.36 2.52 0.92", "O -0.18 3.25 0.56", "O 3.64 0.11 0.55", "H -2.42 2.93 0.48", "H 3.84 -0.83 0.65", "Si 1.40 1.59 -2.40", "Si -2.95 -0.66 -1.84", "Si 0.78 -3.76 -1.75", "O -2.81 0.89 -1.43", "O 2.57 1.60 -1.28", "O 0.38 2.78 -2.02", "O -3.34 2.94 0.18"]}, "run_times": ["the ground state of a slab in VASP, in PBEsol and then r²SCAN and then HSE06, with its answer to a field (119 atoms): 1,395 s on 16 vCPUs (AMD EPYC).", "a core hole of a slab in VASP, in PBEsol and then r²SCAN and then HSE06, 5 runs (119 atoms): 516 to 697 s each on 16 vCPUs (AMD EPYC, Intel Xeon)."]}